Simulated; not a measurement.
{"formula": "Cd4As2Br3", "space_group": "Pa-3", "property": "relaxed structure and ground state", "method": {"name": "r²SCAN+D3", "program": "dft", "in_general": "The crystal is relaxed with density functional theory in a plane-wave PAW code, using r²SCAN+D3, with spin. That is r²SCAN, a meta-GGA functional, with the D3(BJ) correction for dispersion forces. DFT starts from a learned potential's guess (PET-MAD or PET-OMat) where that lies near the starting structure, and from the starting structure too where the guess goes far. A few collinear magnetic orders are tried wherever a moment survives, and the relaxation keeps the starting symmetry unless such an order lowers it. All this is at 0 K, for perfectly ordered crystals, without zero-point energy, spin–orbit coupling or a Hubbard U. D3 adds an attraction between pairs of atoms, whose strength goes by their elements and their numbers of neighbours. It is used with Becke–Johnson damping and without its three-body term. D4 has one, but its pair terms differ too, since they depend on charges and have other fitted numbers. In the binding between layers, chains or molecules, that difference outweighed the triples in about half of 38 crystals that we compared. For some elements the pairs' strength can change abruptly with the number of neighbours, which put steps of up to 75 meV per atom in the energies of their measured crystals as we scaled the cells. Such steps turned up with Cr, Mn, Fe, Co, Ni, Ge, Mo, Tc, Ru, Pd, In, Sn, W, Re, Tl and Pb, though seldom with some of them."}, "values": {"volume_Å3_per_atom": 28.01, "density_g_per_cm3": 5.53, "formation_energy_eV_per_atom": -0.617, "band_gap_eV": 1.49, "least_direct_gap_eV": 1.49, "magnetic_order": "none"}, "structure": {"cell": {"a": 12.634}, "sites": [["Cd", "8c", 0.2191, 0.2191, 0.2191], ["Cd", "24d", 0.0139, 0.7485, 0.4734], ["As", "8c", 0.1017, 0.1017, 0.1017], ["As", "8c", 0.4454, 0.4454, 0.4454], ["Br", "24d", 0.0682, 0.7379, 0.6878]], "relaxed_in": "r²SCAN+D3", "starting_structure": "a measured one from the Crystallography Open Database", "before_relaxation": {"space_group": "Pa-3", "cell": {"a": 12.625}, "sites": [["Cd", "8c", 0.2197, 0.2197, 0.2197], ["Cd", "24d", 0.0124, 0.7491, 0.4737], ["As", "8c", 0.1024, 0.1024, 0.1024], ["As", "8c", 0.4452, 0.4452, 0.4452], ["Br", "24d", 0.0683, 0.738, 0.6875]]}}, "measured": ["Measured at 150 K: a = 12.625 Å (Kars et al., Acta Crystallographica E, 2014; COD 2239407). The relaxed volume is 0.2% larger. In the measured cell, the relaxed fractional coordinates put every atom within 0.03 Å of its measured place."], "notes_on_the_results": {"notes": ["Relaxed Cd₄As₂Br₃: space group Pa-3, 72 atoms in the primitive cell, 28.01 Å³ per atom, 5.53 g/cm³", "Neighbours: Cd1 has 1 As at 2.57 Å and 3 Br at 2.77 Å [CdAsBr₃, with angles of 89 and 126°]. Cd2 has 2 As at 2.54 and 2.56 Å and 2 Br at 2.80 and 2.98 Å [CdAs₂Br₂, with angles of 86 to 140°]. As1 has 4 Cd (3 at 2.54 and 1 at 2.57 Å). As2 has 1 As at 2.39 Å and 3 Cd at 2.56 Å. Br has 3 Cd (1 at 2.77, 1 at 2.80 and 1 at 2.98 Å). The shortest Cd–Cd distance is 3.84 Å.", "Formation energy: −0.617 eV per atom, from hcp Cd (space group P6_3/mmc), grey As (space group R-3m) and solid Br₂ (space group Cmce).", "Magnetism: no moments survive from a start with parallel spins.", "Band gap (r²SCAN+D3): 1.49 eV, direct, at Γ."]}, "run_times": {"this_calculation": ["The learned potential PET-MAD, first guess at the structure, which DFT may not use (72 atoms): 17 s on 4 vCPUs (AMD EPYC).", "r²SCAN+D3 single point, 2 runs (72 atoms): 23 s (3×3×3 k-mesh) and 29 s (4 k-points, spin-polarised) on 16 vCPUs (AMD EPYC).", "r²SCAN+D3 relaxation (72 atoms, 4 k-points, 5 steps): 91 s on 16 vCPUs (AMD EPYC).", "r²SCAN+D3 single point with band energies, 2 runs (72 atoms, 2×2×2 k-mesh): 31 s (bands at 2 k-points) and 34 s (bands at 6 k-points) on 16 vCPUs (AMD EPYC).", "s-dftd3, D3 dispersion energies at several volumes (72 atoms): 1 s on 4 vCPUs (AMD EPYC).", "Together these used 57 vCPU-minutes."]}}